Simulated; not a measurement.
{"formula": "ZrTiZnN", "space_group": "Cmcm", "property": "Bader charges", "method": {"name": "r²SCAN, with Bader's analysis of the density", "program": "our DFT code", "known_error": "In our tests on over 100 crystals, our DFT code's and VASP's mean charges of an element differed by 0.01 e in the median, and by about 0.3 e at most, in perchlorates, where our DFT code's match a calculation with all the electrons."}, "notes": ["A Bader charge is not an oxidation state: in a salt it's usually smaller, and in an alloy it also counts how the atoms share the space.", "Our own script averages the atoms' charges, and gives any maximum of the density on a bond between two like atoms of a non-metal or metalloid to those atoms.", "Electrons between the atoms, as in an electride, count as an atom's unless the density has a maximum there."], "structure": {"cell": {"a": 3.179, "b": 16.807, "c": 4.174}, "sites": [["Zr", "4c", 0, 0.1089, 0.25], ["Ti", "4c", 0, 0.2855, 0.25], ["Zn", "4c", 0, 0.4596, 0.25], ["N", "4c", 0, 0.7035, 0.25]], "relaxed_in": "r²SCAN", "starting_structure": "a calculated one, made by putting other elements into a structure from the Materials Project or the Crystallography Open Database and relaxing it with the learned potential PET-OMat"}, "values": {"mean_charges_e": {"Zr": 1.5, "Ti": 1.4, "Zn": -0.96, "N": -1.94}, "mean_basin_volumes_Å3": {"Zr": 14.6, "Ti": 10.5, "Zn": 18.9, "N": 11.8}}, "ground_state": {"method": "r²SCAN", "program": "our DFT code", "energy_above_hull_meV_per_atom": 0, "magnetic_order": "none"}, "run_times": {"this_property": ["Our DFT code, r²SCAN single point with Bader charges (8 atoms, 960 k-points): 36 s on 4 vCPUs (AMD EPYC)."]}}